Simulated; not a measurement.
{"formula": "NaAcNbN3", "space_group": "C2/c", "property": "Bader charges", "method": {"name": "r²SCAN, with Bader's analysis of the density", "program": "our DFT code", "known_error": "In our tests on over 100 crystals, our DFT code's and VASP's mean charges of an element differed by 0.01 e in the median, and by about 0.3 e at most, in perchlorates, where our DFT code's match a calculation with all the electrons."}, "notes": ["Sites are numbered by element in the order of the structure's list, and are given only where an element's atoms differ by 0.05 e or more.", "A Bader charge is not an oxidation state: in a salt it's usually smaller, and in an alloy it also counts how the atoms share the space.", "Our own script averages the atoms' charges, and gives any maximum of the density on a bond between two like atoms of a non-metal or metalloid to those atoms.", "The values leave out spin–orbit coupling.", "The remaining notes are on the crystal's structure and ground state.", "The gap in r²SCAN is typically 20 to 30% too narrow, by our tests."], "structure": {"cell": {"a": 5.778, "b": 11.418, "c": 5.626, "beta": 102.73}, "sites": [["Na", "4e", 0, 0.0663, 0.25], ["Ac", "4e", 0, 0.7556, 0.25], ["Nb", "4e", 0, 0.4511, 0.25], ["N", "4e", 0, 0.2763, 0.25], ["N", "8f", 0.209, 0.4435, 0.9819]], "relaxed_in": "r²SCAN", "starting_structure": "a calculated one from the Alexandria database"}, "values": {"mean_charges_e": {"Na": 0.83, "Ac": 2.05, "Nb": 2.28, "N": -1.72}, "charges_of_unlike_sites_e": {"N1": -1.76, "N2": -1.7}, "mean_basin_volumes_Å3": {"Na": 7.6, "Ac": 23.0, "Nb": 11.1, "N": 16.3}}, "ground_state": {"method": "r²SCAN", "program": "our DFT code", "energy_above_hull_meV_per_atom": 7, "magnetic_order": "none"}, "run_times": {"this_property": ["Our DFT code, r²SCAN single point with Bader charges (12 atoms, 240 k-points): 56 s on 4 vCPUs (Intel Xeon)."]}}